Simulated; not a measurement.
{"formula": "KMoF6", "space_group": "Immm", "property": "Bader charges", "method": {"name": "r²SCAN+U (U = 2.7 eV on Mo), with Bader's analysis of the density", "program": "our DFT code", "known_error": "In our tests on over 100 crystals, our DFT code's and VASP's mean charges of an element differed by 0.01 e in the median, and by about 0.3 e at most, in perchlorates, where our DFT code's match a calculation with all the electrons."}, "notes": ["A Bader charge is not an oxidation state: in a salt it's usually smaller, and in an alloy it also counts how the atoms share the space.", "Our own script averages the atoms' charges, and gives any maximum of the density on a bond between two like atoms of a non-metal or metalloid to those atoms.", "The remaining notes are on the crystal's structure and ground state.", "The gap in r²SCAN+U may be too narrow, but a U on Mo or W can also open a gap in a crystal that is really a metal.", "r²SCAN+U can choose the wrong magnetic order, or give one to a crystal that really has none.", "A U can give moments to a compound with one d electron that really has none, as it does the metal SrVO₃, and VO₂, whose ions really pair.", "With a U, an order of the d orbitals can distort a crystal far more than it really does."], "caution": "The crystal's structure or ground state is in some doubt; see the notes after the results.", "structure": {"cell": {"a": 6.294, "b": 6.541, "c": 9.042}, "sites": [["K", "2a", 0, 0, 0], ["Mo", "2c", 0.5, 0.5, 0], ["F", "4i", 0, 0, 0.289], ["F", "8n", 0.294, 0.2918, 0]], "relaxed_in": "r²SCAN+U (U = 2.7 eV on Mo)", "starting_structure": "a guess, made by putting other elements into another crystal's structure, and relaxing or resizing it with learned potentials"}, "values": {"mean_charges_e": {"K": 0.94, "Mo": 3.02, "F": -0.66}, "mean_basin_volumes_Å3": {"K": 20.4, "Mo": 8.9, "F": 16.9}}, "ground_state": {"method": "r²SCAN+U", "program": "our DFT code", "energy_above_hull_meV_per_atom": 20, "magnetic_order": "ferromagnetic", "kind_of_order_is_decided_in_this_method": false}, "notes_on_the_results": {"notes": ["The basins leave out 30% of the cell, where the density is under 0.001 electrons per bohr³.", "The remaining notes are on the crystal's structure and ground state.", "The crystal's relaxation began in space group Fm-3m with 8 atoms in the primitive cell, and didn't keep that symmetry.", "The crystal lies 20 meV per atom above another structure of this formula, one built by analogy with a form of KCrF₆, in space group P-1.", "The magnetic order is undecided, since the lowest states are too close to rank with confidence."]}, "run_times": {"this_property": ["Our DFT code, r²SCAN+U single point with Bader charges (8 atoms, 192 k-points, spin-polarised): 21 s on 4 vCPUs (Intel Xeon)."]}}